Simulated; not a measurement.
{"formula": "Tl3Ge2Br7", "space_group": "I4/mmm", "property": "band gap", "method": {"name": "HSE06, without phonons or spin–orbit coupling, but for the values that name the coupling", "program": "dft", "known_error": "In our tests on 150 semiconductors to which it gave 1 to 4 eV, HSE06 missed the measured gap by 0.3 eV on average, and was up to about 1 eV too narrow in ionic ones."}, "notes": ["The change that spin–orbit coupling makes to the gap is from HSE06 made self-consistent with it.", "Coordinates of k are in the reciprocal axes of the conventional cell."], "structure": {"cell": {"a": 5.398, "c": 26.957}, "sites": [["Tl", "2a", 0, 0, 0], ["Tl", "4e", 0, 0, 0.1792], ["Ge", "4e", 0, 0, 0.3967], ["Br", "2b", 0, 0, 0.5], ["Br", "4e", 0, 0, 0.2969], ["Br", "8g", 0, 0.5, 0.0979]], "relaxed_in": "r²SCAN+rVV10", "starting_structure": "a calculated one from the Alexandria database"}, "values": {"band_gap_eV": 1.3, "gap_type": "direct", "valence_top_at": "zone-boundary point k = (0.5, 0.5, 0)", "conduction_bottom_at": "zone-boundary point k = (0.5, 0.5, 0)", "least_direct_gap_eV": 1.3, "band_gap_with_spin_orbit_eV": 1.21, "least_direct_gap_with_spin_orbit_eV": 1.21}, "ground_state": {"method": "r²SCAN+rVV10", "program": "dft", "energy_above_hull_meV_per_atom": 53, "band_gap_eV": 0.95, "band_gap_with_spin_orbit_eV": 0.88, "magnetic_order": "none"}, "notes_on_the_results": {"notes": ["The valence bands are as high at the zone-boundary point k = (0.5, 0.5, 0.5), to within 0.01 eV.", "If this is a halide perovskite, its gap with the coupling is far too narrow: in our tests by 0.5 eV with germanium, and by 1.5 in a static cubic cell with lead."]}, "run_times": {"this_property": ["HSE06 single point with band energies, 2 runs (12 atoms, bands at 2 k-points): 31 s (9 k-points) and 74 s (49 k-points) on 16 vCPUs.", "HSE06+SOC single point with band energies (12 atoms, 9 k-points, bands at 2 k-points): 3.0 min on 16 vCPUs (AMD EPYC).", "Together these used 76 vCPU-minutes."]}}